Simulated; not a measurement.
{"formula": "LuNiC2", "space_group": "Amm2", "property": "the elastic constants, and the bulk, shear and Young's moduli, in a hybrid", "method": {"name": "small strains in a hybrid, starting from the crystal as relaxed in B3LYP", "program": "dft", "run_in": "B3LYP", "as_run": ["The DFT code strained the relaxed crystal in B3LYP. Its stresses are corrected for a coarse k-mesh by runs of r²SCAN. r²SCAN has next to no gap there, so a second coarse mesh checks that correction. With unscreened exchange a metal's shear constants may be further off."], "by_quantity": ["bulk modulus: B3LYP, Hill's mean"], "in_general": "The crystal is strained slightly along each independent direction, in the hybrid that relaxed it and its own magnetic order. Each cell's atoms are relaxed on a coarse k-mesh, and r²SCAN's change of stress on a fine one corrects for that, except in a magnetic or correlated insulator, or where a strain nearly closes r²SCAN's gap. The moduli are Hill's means at 0 K. The DFT code relaxes the crystal and each strained cell's atoms, and gives the stresses. Our own scripts combine them and fit the constants.", "caveats": ["Those differ slightly, which adds to the error of any difference between the runs, and can by itself fail a check."]}, "caution": "Some of these results are doubtful; see the notes after them.", "structure": {"cell": {"a": 3.53, "b": 4.478, "c": 6.015}, "sites": [["Lu", "2a", 0, 0, 0], ["Ni", "2b", 0.5, 0, 0.3914], ["C", "4e", 0.5, 0.1514, 0.6996]], "relaxed_in": "B3LYP", "starting_structure": "a calculated one from the Materials Project"}, "values": {"bulk_modulus_in_GPa": 160, "shear_modulus_in_GPa": 99, "Young's_modulus_in_GPa": 246}, "notes_on_the_results": {"notes": ["The DFT code strained the relaxed crystal in B3LYP. Its stresses are corrected for a coarse k-mesh by runs of r²SCAN. r²SCAN has next to no gap there, so a second coarse mesh checks that correction. With unscreened exchange a metal's shear constants may be further off.", "Elastic constants in GPa (atoms relaxed under strains of about 2%, x along a and y in the plane of a and b): C₁₁ = 227, C₁₂ = 55.6, C₁₃ = 57.7, C₂₂ = 386, C₂₃ = 171, C₃₃ = 342, C₄₄ = 137, C₅₅ = 77.2, C₆₆ = 76.0.", "A polycrystal, by Hill's mean: bulk modulus 160 GPa, shear modulus 98.8 GPa, Young's modulus 246 GPa, Poisson's ratio 0.24.", "With 756 k-points on the coarse mesh in place of 729, the bulk and shear moduli are 160 and 98.6 GPa, and single strains' stiffnesses move by up to 2%.", "Held at B3LYP's lattice and not its own, and with its atoms relaxed, r²SCAN gives a bulk modulus of 149 GPa and a shear modulus of 96.6 GPa."], "on_the_method": {"caveats": ["With 756 k-points on the coarse mesh in place of 729, the bulk and shear moduli are 160 and 98.6 GPa, and single strains' stiffnesses move by up to 2%."]}}, "run_times": {"this_calculation": ["r²SCAN relaxation in a fixed cell for the elastic constants, 7 runs (4 atoms, 8,400 k-points): from 2.6 min to 5.4 min (both of those: 5 steps) on 16 vCPUs, summing to 25 min.", "B3LYP relaxation in a fixed cell for the elastic constants, 6 runs (4 atoms, 9×9×9 k-mesh): from 5.6 min (5 steps) to 9.3 min (6 steps) on 16 vCPUs, summing to 41 min.", "r²SCAN single point for the elastic constants, 12 runs (4 atoms): from 16 s to 21 s (both of those: 756 k-points) on 4 vCPUs (Intel Xeon), summing to 3.7 min.", "r²SCAN single point for the elastic constants, 6 runs (4 atoms, 8,400 k-points): 27 to 68 s each on 16 vCPUs, summing to 3.8 min.", "B3LYP single point for the elastic constants, 6 runs (4 atoms, 756 k-points): 1.7 to 3.9 min each on 16 vCPUs, summing to 16 min.", "Together these used 23 vCPU-hours."]}}